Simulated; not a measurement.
{"material": "amorphous SiO₂/largely crystalline HfO₂ with an oxide layer of 50% Gd and 50% Sc, at 3.6×10¹⁴ cations/cm²", "family": "thinner and thicker dipole layers between amorphous silica and largely crystalline hafnia", "design": {"dopant": "Gd", "codopant": "Sc", "share": 50, "cations": 4}, "added_cations_1e14_per_cm2": {"Gd": 1.81, "Sc": 1.81}, "method": "Learned potentials made this structure. NEP89 quenched the two films, and PET-MAD relaxed them, and then, with every mass set to 25 u, melted the middle of the stack at 5000 K, held it at 3200 K for 4.5 ps, cooled it to 1400 K in 9 ps and then to 100 K, and relaxed it. r²SCAN in VASP at 420 eV (PAW, Γ point, dipole correction) then relaxed it for up to 12 steps, towards 0.12 eV/Å. Atoms tagged 0 stayed where the potentials put them, and those tagged 2 moved as one body. A threshold shift is the vacuum step of a blank, which is the same stack with a layer of HfO₂, less this stack's. The learned potential is poor for open 4f shells, so it melted Y in place of Gd, and only the DFT relaxation tells the two apart. There Gd is trivalent, with its 4f electrons held in the core, so their levels are left out of the gap. Our DFT code has no PAW file of Eu, Gd or Yb with 4f in the core, so VASP calculated these cells. The undoped ones are our DFT code's. The blank's layer has as many cations as this one. What HSE06 adds to the blank is taken from a blank with eight. No cell was tested for whether bonds still join the silica to the hafnia.", "check_against_measurements": "At this dose the method failed its check. With La, Al and Y, mean shifts from the blank were 0.165 V off, where predicting no shift gives 0.166, though the three came out in the measured order. From the stack with no layer, which wasn't the check's zero, they were 0.05 V off. The measured values were interpolated or scaled from other doses, and the other elements and quantities are unchecked at this one. Measured with Gd alone, in other stacks: about −0.35 V from a cap of unknown dose, though +0.11 V without the gate's silicon overlayer (Caraveo-Frescas et al., Applied Physics Letters, 2012). Measured with Sc alone, in other stacks: −0.05 V for a whole film of its oxide, with fixed charge taken out (Adachi et al., ECS Transactions 11(4), 157, 2007).", "limits": "There is no silicon channel, gate metal or fixed charge, and the layer was put at the interface by hand. The potentials have no explicit long-range electrostatics. PET-MAD's energies favour large dipoles more than r²SCAN's do, so it probably exaggerates differences between layers. The slab's free faces can set its gap. The melt's height is fixed by an assumed volume for each oxide, which the added thickness mostly repeats.", "note": "This is one small glass. Its step scatters from glass to glass by 0.6 to 1.2 V, depending on the layer, so only the mean of many is a prediction. A state's shares are of its weight inside VASP's PAW spheres, and another division would give other shares.", "zero_of_the_shifts": "The blank only adds HfO₂ to HfO₂, which should shift nothing, yet its vacuum step lies 0.21 ± 0.05 V from that of the stack with no layer, for an unknown cause. So the zero of these shifts is unsure by about that much, and those from the blank were mostly more negative than the measured ones. This layer's mean shift is negative from the blank and positive from the stack with no layer, so the calculation doesn't show which way it moves a threshold.", "threshold_shift_of_all_cells_V": {"mean": -0.132, "standard_error": 0.083, "cells": 128, "mean_from_the_stack_with_no_layer": 0.081}, "r2SCAN": {"vacuum_step_hafnia_less_silica_eV": -2.042, "slab_gap_eV": 4.353, "highest_filled_state_shares": {"Si": 0.01, "O": 0.99, "Hf": 0.0, "Sc": 0.0, "Gd": 0.0}, "lowest_empty_state_shares": {"Si": 0.0, "O": 0.15, "Hf": 0.85, "Sc": 0.0, "Gd": 0.0}, "threshold_shift_V": 0.349, "largest_force_left_eV_per_angstrom": 0.101, "dopants": {"Gd": {"effective_coordination_number": 6.46, "oxygen_bond_angstrom": 2.343, "share_of_its_oxygens_on_Si": 0.25, "share_of_its_oxygens_on_Hf": 0.83}, "Sc": {"effective_coordination_number": 4.36, "oxygen_bond_angstrom": 2.044, "share_of_its_oxygens_on_Si": 0.8, "share_of_its_oxygens_on_Hf": 0.4}}, "Si_O_Si_bridges": 43, "oxygens_on_one_Si": 11, "O_O_bonds": 0}, "structure_from_the_learned_potentials": {"cell_angstrom": [10.5, 10.5, 28.0], "elements": "Si Si O O O Si O Si Si O O Si O O Si O O O O O O Si O O Si Si Si Si O O O Si O O O O Si O Si O O O O O Si O O O Si O O Si O Si O O Si O O O Si O Si O O O O O Si O Si O Hf O Hf O O O O O O O O O Hf Hf Hf Hf O O O O O O O Hf Hf Hf O O O O O Hf Hf O O O O Hf O Hf O O O Hf O Hf Hf O Hf O O Hf O O O O Hf Hf Hf O Hf O O O O O Hf O Hf O O O O Sc O Gd O O O Gd O Sc", "tags": "1101001110111000010010110100001001100010000000110111110001011111001110111111111111212121212221121122212222212222121221221212122121211121211112221111111111", "positions_angstrom": [[6.794, 5.99, 14.335], [5.768, 7.552, 9.693], [6.332, 1.3, 5.35], [2.497, 5.453, 12.747], [5.314, 8.679, 8.558], [4.929, 1.329, 6.204], [2.238, 7.753, 14.536], [7.294, 3.119, 10.262], [0.934, 6.921, 15.118], [9.841, 3.925, 7.077], [5.868, 2.433, 9.814], [0.477, 10.385, 11.657], [1.283, 3.416, 11.549], [1.359, 10.039, 5.597], [8.41, 9.022, 7.544], [3.289, 8.158, 5.777], [5.456, 6.79, 6.573], [6.974, 4.053, 11.509], [3.045, 9.826, 7.79], [9.927, 9.384, 7.115], [4.505, 6.615, 10.169], [8.284, 3.799, 7.539], [3.177, 2.478, 10.01], [10.025, 0.875, 12.542], [10.483, 0.13, 6.242], [9.374, 6.476, 12.754], [7.74, 1.018, 6.124], [6.879, 6.454, 7.268], [4.402, 2.863, 6.284], [0.426, 1.409, 7.112], [1.333, 0.865, 10.7], [3.821, 6.833, 6.556], [3.861, 0.31, 5.514], [4.762, 1.962, 12.17], [8.984, 10.209, 15.043], [8.003, 7.577, 6.939], [0.567, 2.962, 7.503], [3.082, 6.84, 8.034], [1.568, 2.415, 10.306], [7.867, 2.301, 7.111], [8.279, 9.181, 9.136], [9.19, 0.723, 5.371], [6.716, 6.516, 8.887], [3.444, 5.372, 5.93], [4.472, 10.071, 8.563], [1.948, 3.514, 6.929], [6.452, 7.553, 14.184], [4.42, 0.183, 10.086], [2.856, 9.693, 6.159], [10.475, 5.629, 11.914], [8.299, 1.902, 10.733], [3.417, 5.811, 9.241], [6.542, 8.278, 10.925], [8.491, 1.083, 12.101], [8.104, 3.951, 9.131], [0.556, 2.949, 9.122], [3.469, 4.04, 6.879], [1.448, 9.489, 12.601], [7.447, 10.14, 6.906], [8.145, 5.653, 13.458], [4.556, 1.771, 10.539], [2.462, 10.279, 14.953], [1.456, 5.028, 11.59], [7.75, 10.102, 11.899], [3.98, 4.497, 8.384], [5.157, 0.792, 7.738], [2.115, 5.494, 10.158], [9.986, 9.476, 10.8], [2.565, 9.204, 13.733], [7.414, 4.981, 6.843], [8.393, 8.905, 10.807], [8.758, 7.596, 11.784], [7.75, 6.578, 18.492], [2.459, 0.282, 18.629], [7.541, 1.501, 18.572], [9.454, 8.01, 18.95], [10.201, 7.043, 14.094], [6.977, 5.323, 15.808], [5.434, 5.157, 13.755], [0.17, 10.3, 17.505], [9.423, 5.521, 18.283], [9.397, 2.241, 18.992], [2.42, 9.605, 22.641], [5.9, 7.907, 19.003], [2.418, 2.92, 21.116], [2.447, 3.838, 17.008], [5.917, 8.169, 21.121], [9.267, 9.199, 16.659], [4.168, 6.766, 20.635], [5.944, 2.754, 18.906], [9.419, 9.601, 22.646], [7.667, 9.288, 20.829], [2.417, 1.544, 22.588], [5.903, 2.672, 14.989], [7.54, 2.533, 16.827], [4.17, 0.255, 22.213], [3.454, 5.215, 14.431], [7.534, 1.129, 15.226], [2.418, 6.795, 22.591], [0.668, 9.288, 20.826], [0.671, 6.767, 20.634], [4.282, 7.957, 17.011], [0.668, 4.038, 20.823], [5.918, 2.921, 21.116], [7.669, 0.254, 22.214], [2.416, 4.353, 22.642], [7.666, 6.768, 20.635], [2.47, 2.795, 18.952], [4.167, 1.517, 20.632], [7.668, 5.504, 22.214], [0.67, 1.516, 20.63], [9.418, 2.92, 21.115], [7.608, 7.94, 16.989], [5.919, 4.349, 22.645], [5.886, 0.145, 18.896], [4.168, 5.504, 22.217], [7.669, 1.516, 20.631], [5.914, 9.204, 17.448], [0.669, 5.504, 22.214], [9.418, 6.791, 22.589], [0.75, 1.506, 18.454], [4.168, 4.039, 20.828], [0.949, 2.61, 16.837], [9.418, 8.17, 21.12], [1.596, 5.506, 15.535], [4.171, 9.291, 20.824], [9.418, 1.54, 22.584], [7.696, 10.481, 17.196], [2.419, 8.171, 21.119], [4.179, 1.317, 18.56], [0.669, 0.255, 22.212], [3.071, 3.388, 14.825], [4.135, 6.516, 18.35], [6.06, 10.444, 14.687], [5.918, 9.598, 22.65], [4.053, 9.155, 13.138], [9.419, 4.351, 22.643], [2.233, 5.438, 18.28], [5.951, 3.918, 16.857], [4.392, 0.051, 16.874], [0.548, 6.644, 18.566], [5.919, 1.539, 22.583], [7.669, 4.039, 20.826], [5.915, 6.79, 22.591], [7.754, 1.876, 13.321], [6.083, 3.254, 13.006], [4.17, 2.641, 17.001], [2.418, 9.308, 17.079], [0.467, 7.688, 16.54], [2.357, 7.879, 18.902], [4.169, 5.206, 16.536], [4.126, 1.315, 14.989], [6.025, 5.421, 18.346], [6.011, 9.052, 13.038]]}, "structure_after_r2SCAN": {"cell_angstrom": [10.5, 10.5, 28.0], "elements": "Si Si O O O Si O Si Si O O Si O O Si O O O O O O Si O O Si Si Si Si O O O Si O O O O Si O Si O O O O O Si O O O Si O O Si O Si O O Si O O O Si O Si O O O O O Si O Si O Hf O Hf O O O O O O O O O Hf Hf Hf Hf O O O O O O O Hf Hf Hf O O O O O Hf Hf O O O O Hf O Hf O O O Hf O Hf Hf O Hf O O Hf O O O O Hf Hf Hf O Hf O O O O O Hf O Hf O O O O Sc O Gd O O O Gd O Sc", "tags": "1101001110111000010010110100001001100010000000110111110001011111001110111111111111212121212221121122212222212222121221221212122121211121211112221111111111", "positions_angstrom": [[6.796, 6.066, 14.227], [5.747, 7.54, 9.687], [6.332, 1.3, 5.35], [2.442, 5.598, 12.603], [5.314, 8.679, 8.558], [4.929, 1.329, 6.204], [2.255, 7.781, 14.386], [7.329, 3.095, 10.24], [0.9, 6.992, 14.92], [9.841, 3.925, 7.077], [5.878, 2.424, 9.86], [0.496, 10.368, 11.544], [1.343, 3.397, 11.545], [1.359, 10.039, 5.597], [8.41, 9.022, 7.544], [3.289, 8.158, 5.777], [5.456, 6.79, 6.573], [7.07, 4.072, 11.467], [3.045, 9.826, 7.79], [9.927, 9.384, 7.115], [4.49, 6.592, 10.171], [8.284, 3.799, 7.539], [3.197, 2.485, 9.976], [10.07, 0.874, 12.45], [10.483, 0.13, 6.242], [9.348, 6.442, 12.607], [7.74, 1.018, 6.124], [6.879, 6.454, 7.268], [4.402, 2.863, 6.284], [0.426, 1.409, 7.112], [1.365, 0.854, 10.616], [3.821, 6.833, 6.556], [3.861, 0.31, 5.514], [4.71, 1.943, 12.179], [8.911, 10.283, 14.84], [8.003, 7.577, 6.939], [0.567, 2.962, 7.503], [3.082, 6.84, 8.034], [1.59, 2.415, 10.275], [7.867, 2.301, 7.111], [8.279, 9.181, 9.136], [9.19, 0.723, 5.371], [6.716, 6.516, 8.887], [3.444, 5.372, 5.93], [4.472, 10.071, 8.563], [1.948, 3.514, 6.929], [6.489, 7.624, 14.045], [4.421, 0.175, 10.09], [2.856, 9.693, 6.159], [10.408, 5.538, 11.789], [8.338, 1.864, 10.64], [3.405, 5.803, 9.225], [6.506, 8.292, 10.911], [8.531, 1.076, 12.026], [8.104, 3.951, 9.131], [0.556, 2.949, 9.122], [3.469, 4.04, 6.879], [1.469, 9.402, 12.398], [7.447, 10.14, 6.906], [8.141, 5.659, 13.382], [4.547, 1.758, 10.532], [2.401, 10.35, 14.668], [1.421, 5.02, 11.5], [7.785, 10.097, 11.85], [3.98, 4.497, 8.384], [5.157, 0.792, 7.738], [2.062, 5.456, 10.06], [9.987, 9.456, 10.737], [2.579, 9.206, 13.536], [7.414, 4.981, 6.843], [8.4, 8.898, 10.757], [8.735, 7.533, 11.619], [7.628, 6.724, 18.175], [2.37, 0.457, 18.386], [7.48, 1.647, 18.301], [9.368, 8.177, 18.638], [10.201, 7.103, 13.871], [6.954, 5.454, 15.727], [5.432, 5.26, 13.634], [0.109, 10.45, 17.242], [9.326, 5.689, 18.018], [9.332, 2.403, 18.704], [2.338, 9.762, 22.328], [5.833, 8.086, 18.698], [2.335, 3.077, 20.803], [2.365, 3.989, 16.737], [5.835, 8.326, 20.808], [9.205, 9.301, 16.466], [4.086, 6.923, 20.322], [5.87, 2.913, 18.624], [9.337, 9.758, 22.333], [7.585, 9.445, 20.516], [2.335, 1.701, 22.275], [5.88, 2.748, 14.835], [7.497, 2.683, 16.606], [4.088, 0.412, 21.9], [3.446, 5.413, 14.252], [7.49, 1.212, 15.081], [2.336, 6.952, 22.278], [0.586, 9.445, 20.513], [0.589, 6.924, 20.322], [4.228, 8.101, 16.729], [0.586, 4.195, 20.51], [5.836, 3.078, 20.803], [7.587, 0.411, 21.901], [2.333, 4.51, 22.329], [7.584, 6.925, 20.322], [2.376, 2.965, 18.666], [4.085, 1.674, 20.319], [7.586, 5.661, 21.902], [0.588, 1.673, 20.317], [9.336, 3.077, 20.802], [7.513, 8.095, 16.702], [5.837, 4.506, 22.332], [5.797, 0.319, 18.565], [4.085, 5.661, 21.904], [7.587, 1.673, 20.318], [5.822, 9.381, 17.114], [0.587, 5.661, 21.901], [9.336, 6.948, 22.276], [0.674, 1.657, 18.163], [4.086, 4.196, 20.515], [0.928, 2.705, 16.521], [9.336, 8.327, 20.807], [1.53, 5.572, 15.345], [4.089, 9.448, 20.512], [9.336, 1.697, 22.271], [7.691, 10.611, 17.004], [2.337, 8.328, 20.806], [4.086, 1.463, 18.267], [0.587, 0.412, 21.899], [3.079, 3.584, 14.578], [4.06, 6.68, 18.078], [6.026, 10.48, 14.642], [5.835, 9.755, 22.337], [4.073, 9.152, 12.982], [9.337, 4.508, 22.33], [2.137, 5.596, 18.004], [5.862, 4.017, 16.68], [4.259, 0.206, 16.616], [0.461, 6.769, 18.284], [5.837, 1.696, 22.27], [7.587, 4.196, 20.513], [5.833, 6.947, 22.278], [7.736, 1.896, 13.187], [6.066, 3.334, 12.904], [4.092, 2.807, 16.746], [2.316, 9.458, 16.824], [0.396, 7.794, 16.3], [2.284, 8.019, 18.637], [4.107, 5.361, 16.325], [4.018, 1.46, 14.677], [5.912, 5.571, 18.14], [6.034, 9.122, 12.915]]}, "run_times": ["melt and quench of 2 cells with the learned potential PET-MAD, 64 runs (154 atoms): 2,725 to 5,747 s each on 4 vCPUs (AMD EPYC, Intel Xeon).", "r²SCAN relaxation in VASP, 128 runs (154 atoms): 889 to 4,118 s each on 16 vCPUs (AMD EPYC, Intel Xeon).", "HSE06 single point in VASP, 4 runs (154 atoms): 1,072 to 1,148 s each on 16 vCPUs (AMD EPYC, Intel Xeon)."]}